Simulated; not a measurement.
{"formula": "RaLa2F8", "space_group": "C2/m", "property": "spin–orbit splittings at the band edges", "method": {"name": "r²SCAN with spin–orbit coupling", "program": "dft", "known_error": "In our tests on 11 semiconductors with no atom heavier than tellurium, r²SCAN's split-off energies were typically 5% under the measured ones (in Carrier and Wei, arXiv:cond-mat/0403409), while its gaps are usually too narrow, and its spin splittings have had only one test against measurement (Sakano et al., arXiv:1205.3005)."}, "notes": ["The bands, and so the gap, were made self-consistent with spin–orbit coupling, with no atom moved.", "The crystal has an inversion, which with time reversal keeps every level twofold, so no band's spins are split.", "Coordinates of k are in the reciprocal axes of the conventional cell.", "The remaining notes are on the crystal's structure and ground state.", "Nearly all the compounds of Ra from which the hull is built are copies of like elements' compounds, so a missing competing phase is likelier than usual.", "The gap of a halide in r²SCAN is typically 25 to 35% too narrow, by our tests."], "structure": {"cell": {"a": 7.394, "b": 11.145, "c": 4.479, "beta": 100.75}, "sites": [["Ra", "2a", 0, 0, 0], ["La", "4h", 0, 0.3238, 0.5], ["F", "4g", 0, 0.2504, 0], ["F", "4i", 0.3831, 0, 0.2129], ["F", "8j", 0.1856, 0.1379, 0.5626]], "relaxed_in": "r²SCAN", "starting_structure": "a guess, made by putting other elements into another crystal's structure, with its cell estimated from like compounds, by learned potentials and a fit to DFT's volumes"}, "values": {"r²SCAN_gap_without_the_coupling_eV": 7.37, "r²SCAN_gap_with_the_coupling_eV": 7.28, "valence_top_at": "Γ", "conduction_bottom_at": "near k = (0.25, 1, −0.02)", "valence_spin_splitting_meV": 0, "valence_spin_splitting_coefficient_α_eV_Å": 0, "conduction_spin_splitting_meV": 0, "conduction_spin_splitting_coefficient_α_eV_Å": 0}, "ground_state": {"method": "r²SCAN", "program": "dft", "energy_above_hull_meV_per_atom": 13, "magnetic_order": "none"}, "notes_on_the_results": {"notes": ["Without the coupling, neither edge is a threefold level that lies clear of the other bands, so no split-off energy is given."]}, "run_times": {"this_property": ["r²SCAN+SOC single point with band energies (11 atoms, 54 k-points, with a search for the band edges over many further k-points): 3.2 min on 16 vCPUs (Intel Xeon)."]}}